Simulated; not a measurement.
{"formula": "Ba3YB9O18", "space_group": "P6_3/m", "property": "vacancy", "of": {"defect": "Ba vacancy", "site": ["Ba", "2a", 0, 0, 0.25], "charge": 0}, "method": {"name": "r²SCAN supercell, relaxed in a fixed cell", "program": "dft", "known_error": "In 25 pure metals the vacancy's energy was 0.3 eV from the measured one on average and up to 1.1 eV off, and five vacancies other than O's in compounds with a gap were 0.2 to 1.1 eV too low; no alloy or metallic compound was checked, and of magnetic compounds only two oxides, whose O vacancies were 0.3 and 0.9 eV too high."}, "notes": ["It is in a supercell of 186 atoms that repeats every 12.5 Å.", "In the compound the chemical potential of Ba is at most its element's, and wherever it is lower, the vacancy costs less by as much.", "Only the neutral defect was calculated, though in a crystal with a gap a charged one may cost less.", "An element's sites are numbered in the order in which the structure lists them.", "The remaining notes are on the crystal's structure and ground state.", "The gap in r²SCAN is typically 20 to 30% too narrow, by our tests."], "caution": "Some of these results are doubtful; see the notes after them.", "values": {"formation_energy_with_its_atom_put_in_its_element_eV": 11.76, "the_same_with_no_atom_moved_eV": 12.6, "element_as": "bcc Ba (space group Im-3m)", "change_of_net_moment_muB": 1.9}, "structure": {"cell": {"a": 7.215, "c": 16.859}, "sites": [["Ba", "2a", 0, 0, 0.25], ["Ba", "4f", "1/3", "2/3", 0.1303], ["Y", "2b", 0, 0, 0], ["B", "6h", 0.4951, 0.1165, 0.25], ["B", "12i", 0.1647, 0.4495, 0.5824], ["O", "6h", 0.0814, 0.4143, 0.25], ["O", "6h", 0.458, 0.2905, 0.25], ["O", "12i", 0.0042, 0.2495, 0.5828], ["O", "12i", 0.1234, 0.62, 0.5816]], "relaxed_in": "r²SCAN", "starting_structure": "a measured one from the Crystallography Open Database"}, "ground_state": {"method": "r²SCAN", "program": "dft", "energy_above_hull_meV_per_atom": 8, "magnetic_order": "none"}, "notes_on_the_results": {"notes": ["Of the sites that DFT relaxed, the cheapest is Ba1.", "Relaxing moves the nearest atoms: 6 O by 0.02 to 0.15 Å outwards; 3 B by 0.05 Å outwards.", "The crystal's gap in r²SCAN is 5.99 eV, and the vacancy leaves 2.0 empty states about 0.2 eV above the valence band.", "Many real oxides, nitrides and halides trap a hole on one or two anions beside a cation's vacancy, and a functional without exact exchange tends to spread it. So such a vacancy's empty levels may lie much deeper in the gap, and nothing here shows that it is a shallow acceptor.", "The vacancy is set against the supercell relaxed without it, which lies 0.11 eV under the undistorted crystal. A learned potential (PET-OMat) gave DFT its first guesses. It finds the crystal itself ready to distort, as DFT does, so it didn't look for other minima, and one may be lower. Eight further starting structures for DFT had a new bond between two of the vacancy's anions. One of those gave the lowest form, though those anions moved apart again. Its lead over the other forms may include the crystal's own gain. Also relaxed: Ba1 from its first guess, 0.09 eV higher (its largest move is O's 0.24 Å); Ba2 from its first guess, 0.14 eV higher (its largest move is Ba's 0.54 Å and its shortest new contact is Ba–O at 2.81 Å); Ba2 from a starting structure with bonded anions, 0.18 eV higher (its largest move is Ba's 0.54 Å and its shortest new contact is Ba–O at 2.81 Å)."]}, "run_times": {"this_property": ["Choice of a supercell: 1 s on 16 vCPUs (Intel Xeon).", "The learned potential PET-OMat, relaxations of a supercell with a vacancy (185 atoms, 2 defect positions): 6.7 min on 16 vCPUs (AMD EPYC).", "r²SCAN relaxation in a fixed cell, 23 runs (2×2×2 k-mesh): from 72 s (186 atoms, 7 steps) to 18 min (185 atoms, spin-polarised, 9 steps) on 16 vCPUs, summing to 2.6 h.", "r²SCAN single point, 49 runs: from 17 s (62 atoms, 24 k-points) to 12 min (185 atoms, 18 k-points, spin-polarised) on 16 vCPUs, summing to 3.7 h.", "Together these used 103 vCPU-hours.", "Its runs, timed or not, include those on the perfect crystal, but not any shared ones behind its element's energy."]}}